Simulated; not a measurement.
{"formula": "C28H24N2O4S2", "space_group": "P-1", "property": "Bader charges", "method": {"name": "r²SCAN+rVV10, with Bader's analysis of the density", "program": "our DFT code", "known_error": "In our tests on over 100 crystals, our DFT code's and VASP's mean charges of an element differed by 0.01 e in the median, and by about 0.3 e at most, in perchlorates, where our DFT code's match a calculation with all the electrons."}, "notes": ["Sites are numbered by element in the order of the structure's list, and are given only where an element's atoms differ by 0.05 e or more.", "A Bader charge is not an oxidation state: in a salt it's usually smaller, and in an alloy it also counts how the atoms share the space.", "Our own script averages the atoms' charges, and gives any maximum of the density on a bond between two like atoms of a non-metal or metalloid to those atoms.", "The remaining notes are on the crystal's structure and ground state.", "In a crystal of molecules, the gap in r²SCAN+rVV10 was typically 35 to 45% narrower than by G₀W₀ in our tests."], "structure": {"cell": {"a": 7.917, "b": 8.645, "c": 9.167, "alpha": 80.44, "beta": 85.74, "gamma": 73.26}, "sites": [["C", "2i", 0.0133, 0.427, 0.0197], ["C", "2i", 0.0441, 0.2589, 0.0722], ["C", "2i", 0.0639, 0.9719, 0.8211], ["C", "2i", 0.0978, 0.8085, 0.8841], ["C", "2i", 0.1085, 0.9306, 0.1962], ["C", "2i", 0.2174, 0.1565, 0.0856], ["C", "2i", 0.1944, 0.2128, 0.4612], ["C", "2i", 0.2153, 0.4947, 0.4801], ["C", "2i", 0.249, 0.9943, 0.1474], ["C", "2i", 0.2528, 0.3286, 0.5367], ["C", "2i", 0.2688, 0.602, 0.5513], ["C", "2i", 0.3481, 0.2708, 0.6668], ["C", "2i", 0.3614, 0.5412, 0.6811], ["C", "2i", 0.4015, 0.3757, 0.7397], ["H", "2i", 0.1332, 0.8025, 0.2428], ["H", "2i", 0.096, 0.165, 0.5296], ["H", "2i", 0.1736, 0.0225, 0.7902], ["H", "2i", 0.1369, 0.272, 0.3549], ["H", "2i", 0.1442, 0.5395, 0.3779], ["H", "2i", 0.242, 0.7306, 0.5065], ["H", "2i", 0.2832, 0.6087, 0.9899], ["H", "2i", 0.3251, 0.2092, 0.0516], ["H", "2i", 0.3055, 0.1081, 0.4432], ["H", "2i", 0.3833, 0.9178, 0.1576], ["H", "2i", 0.3823, 0.1409, 0.7086], ["H", "2i", 0.4752, 0.332, 0.8405], ["O", "2i", 0.4151, 0.8243, 0.685], ["O", "2i", 0.4167, 0.4183, 0.144], ["N", "2i", 0.2725, 0.7117, 0.9139], ["S", "2i", 0.4237, 0.6726, 0.7796]], "relaxed_in": "r²SCAN+rVV10", "starting_structure": "a measured one from the Crystallography Open Database"}, "values": {"mean_charges_e": {"C": -0.01, "H": 0.09, "O": -1.39, "N": -1.4, "S": 3.14}, "charges_of_unlike_sites_e": {"C1": -0.2, "C2": 0.1, "C3": 0.01, "C4": 0.38, "C5": -0.03, "C6": -0.01, "C7": -0.01, "C8": -0.02, "C9": -0.01, "C10": 0.0, "C11": -0.01, "C12": -0.03, "C13": -0.21, "C14": -0.02, "H1": 0.04, "H2": 0.02, "H3": 0.08, "H4": 0.03, "H5": 0.05, "H6": 0.08, "H7": 0.48, "H8": 0.08, "H9": 0.06, "H10": 0.04, "H11": 0.06, "H12": 0.07}, "mean_basin_volumes_Å3": {"C": 10.9, "H": 6.4, "O": 18.1, "N": 13.8, "S": 5.7}}, "ground_state": {"method": "r²SCAN+rVV10", "program": "our DFT code", "energy_above_hull_meV_per_atom": 235, "magnetic_order": "none"}, "notes_on_the_results": {"notes": ["The basins leave out 3% of the cell, where the density is under 0.001 electrons per bohr³.", "The remaining notes are on the crystal's structure and ground state.", "Its volume ends 8% smaller than in the measured structure from which it began. The calculation leaves out thermal and zero-point expansion."]}, "run_times": {"this_property": ["Our DFT code, r²SCAN+rVV10 single point with Bader charges (60 atoms, 80 k-points): 36 s on 16 vCPUs (AMD EPYC)."]}}